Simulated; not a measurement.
{"formula": "VCoB", "space_group": "Pmma", "property": "Bader charges", "method": {"name": "r²SCAN, with Bader's analysis of the density", "program": "our DFT code", "known_error": "In our tests on over 100 crystals, our DFT code's and VASP's mean charges of an element differed by 0.01 e in the median, and by about 0.3 e at most, in perchlorates, where our DFT code's match a calculation with all the electrons."}, "notes": ["Sites are numbered by element in the order of the structure's list, and are given only where an element's atoms differ by 0.05 e or more.", "A Bader charge is not an oxidation state: in a salt it's usually smaller, and in an alloy it also counts how the atoms share the space.", "Our own script averages the atoms' charges, and gives any maximum of the density on a bond between two like atoms of a non-metal or metalloid to those atoms.", "Electrons between the atoms, as in an electride, count as an atom's unless the density has a maximum there.", "The remaining notes are on the crystal's structure and ground state.", "r²SCAN puts the magnetic metals Cr, Fe and Co too low in energy beside many of their compounds, so one that has been made can seem unstable, most of all where that element is among its competing phases.", "r²SCAN can give a metal moments that are too large, or that the real one lacks, and can choose the wrong order."], "structure": {"cell": {"a": 9.975, "b": 2.94, "c": 5.797}, "sites": [["V", "2e", 0.25, 0, 0.1438], ["V", "4i", 0.0455, 0, 0.7697], ["Co", "2f", 0.25, 0.5, 0.8024], ["Co", "4j", 0.1225, 0.5, 0.426], ["B", "2e", 0.25, 0, 0.5494], ["B", "4j", 0.0854, 0.5, 0.0515]], "relaxed_in": "r²SCAN", "starting_structure": "a calculated one from the Alexandria database"}, "values": {"mean_charges_e": {"V": 1.23, "Co": -0.28, "B": -0.95}, "charges_of_unlike_sites_e": {"Co1": -0.23, "Co2": -0.31, "B1": -0.71, "B2": -1.07}, "mean_basin_volumes_Å3": {"V": 8.6, "Co": 10.9, "B": 8.8}}, "ground_state": {"method": "r²SCAN", "program": "our DFT code", "energy_above_hull_meV_per_atom": 57, "magnetic_order": "ferromagnetic"}, "run_times": {"this_property": ["Our DFT code, r²SCAN single point with Bader charges (18 atoms, 576 k-points, spin-polarised): 64 s on 16 vCPUs (AMD EPYC)."]}}